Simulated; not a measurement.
{"formula": "Cs3Ge2I7", "space_group": "I4/mmm", "property": "orbital make-up of the electronic states", "method": {"name": "r²SCAN+rVV10, with Löwdin's projections of the states", "program": "our DFT code", "known_error": "In our tests on 61 crystals, our DFT code and VASP agreed within 0.05 eV on a centre and 1 point on a share nine times in ten, but another choice of orbitals often changes a share by 10 to 60% of itself, and typically moves a centre by 0.1 eV, or by 0.3 for an early metal's d and 0.7 for a metal's p."}, "notes": ["Our DFT code projects the states on free atoms' orbitals, made orthogonal by Löwdin's method, and our own script averages over energy, so counts and shares are approximate.", "A shell's centre is the mean energy of the middle 80% of its filled states, over all its element's atoms, and its marks are the means around their 10% and 90% points. Its count includes its share of the bonds, so a formally empty shell has one too.", "Energies are from the valence-band top, and states are counted down to −17 eV. A shell may have gaps between its marks, so its centre is a mean and needn't be a level. Weight in a distant band can pull a mark far out, and the centre too.", "The shares of the highest filled and the lowest empty state are means over any states that are degenerate with them. Those within 0.3 eV can differ, since a flatter band nearby can outweigh that state.", "The rest of the states lies in shells that aren't named, such as most elements' outer s, or in no orbital, as between the atoms. Most metals' empty p shells aren't projected on, so their neighbours' counts and shares take in part of that weight.", "The empty d shell of Cs isn't projected on, so the other atoms' shares take in part of that weight.", "These states are calculated without spin–orbit coupling, which would split Cs 5p and I 5p.", "The remaining notes are on the crystal's structure and ground state.", "With spin–orbit coupling a gap in r²SCAN+rVV10 is usually too narrow, so it needn't be nearer the real one than the gap without."], "caution": "The crystal's structure or ground state is in some doubt; see the notes after the results.", "structure": {"cell": {"a": 5.864, "c": 30.58}, "sites": [["Cs", "2a", 0, 0, 0], ["Cs", "4e", 0, 0, 0.18], ["Ge", "4e", 0, 0, 0.4008], ["I", "2b", 0, 0, 0.5], ["I", "4e", 0, 0, 0.3045], ["I", "8g", 0, 0.5, 0.0949]], "relaxed_in": "r²SCAN+rVV10", "starting_structure": "a calculated one from the Alexandria database"}, "values": {"filled_shells": {"Cs 5p": {"electrons_per_atom": 6.0, "centre_eV": -8.45, "lower_mark_eV": -8.5, "upper_mark_eV": -8.3}, "Ge 4s": {"electrons_per_atom": 1.9, "centre_eV": -7.21, "lower_mark_eV": -10.9, "upper_mark_eV": -1.1}, "Ge 4p": {"electrons_per_atom": 1.9, "centre_eV": null, "lower_mark_eV": null, "upper_mark_eV": -2.0}, "I 5p": {"electrons_per_atom": 5.4, "centre_eV": -2.25, "lower_mark_eV": -4.1, "upper_mark_eV": -1.3}}, "shares_within_0.3_eV_of_the_valence_band_top_percent": {"I 5p": 61, "Ge 4s": 29, "Ge 4p": 7, "the rest": 3}, "shares_within_0.3_eV_of_the_conduction_band_bottom_percent": {"Ge 4p": 79, "I 5p": 6, "the rest": 15}, "shares_of_the_highest_filled_state_percent": {"I 5p": 65, "Ge 4s": 33, "Ge 4p": 1, "the rest": 2}, "shares_of_the_lowest_empty_state_percent": {"Ge 4p": 82, "I 5p": 2, "the rest": 15}}, "ground_state": {"method": "r²SCAN+rVV10", "program": "our DFT code", "energy_above_hull_meV_per_atom": 9, "magnetic_order": "none"}, "notes_on_the_results": {"notes": ["Part of Ge 4p lies far down, among the s bands, which pull its lower mark down to −12.3 eV, and can pull its centre too, which comes out at −4.54 eV, so neither is given as a value.", "The highest energy at which Cs 5p holds most of the states is −8.26 eV, with no empty range between that and the next filled states.", "The remaining notes are on the crystal's structure and ground state.", "At its size, the gap in r²SCAN+rVV10 is typically 20 to 40% too narrow, by our tests, and can be under half the real one."]}, "run_times": {"this_property": ["Our DFT code, r²SCAN+rVV10 single point with density of states (12 atoms, 5×5×5 k-mesh, 10×10×10 k-mesh for the density of states): 34 s on 16 vCPUs (AMD EPYC)."]}}